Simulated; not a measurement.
{"formula": "Sr2Mg3Au6", "space_group": "R-3c", "property": "optical response and colour of a metal", "method": {"name": "r²SCAN", "program": "dft", "known_error": "In our tests on 21 metals, its reflectance near 633 nm missed the measured one by 4 percentage points in the median, but by 19 to 28 in copper, TiN and AuAl₂, and in an earlier test by 38 in VN."}, "notes": ["The spectrum is that of independent particles, without local fields or spin–orbit coupling. The free electrons' damping isn't calculated, but taken as 0.1 eV. The transitions between bands are smeared by 0.1 eV, and their lifetimes, which would smooth peaks and dips, are left out.", "A reflectance is a flat surface's at normal incidence, and the colour is that of its mirror reflection in daylight. They and ε are means over polarisations. The film is free-standing and has that mean ε, and the sunlight is AM1.5G. The sphere is far smaller than the wavelength, and a value for a range is a mean over photon energy.", "r²SCAN puts the filled d bands of Au too high, so any transitions from them begin too low, in a true metal by some tenths of an eV.", "The lowest plasmon is taken as the first energy at which ε₁ rises through zero with an ε₂ under 2, or under 5 if that zero is sharp."], "structure": {"cell": {"a": 8.648, "c": 22.568}, "sites": [["Sr", "12c", 0, 0, 0.0947], ["Mg", "18e", 0.2057, 0, 0.25], ["Au", "36f", 0.0088, 0.3659, 0.3524]], "relaxed_in": "r²SCAN", "starting_structure": "a guess, made by putting other elements into another crystal's structure, and relaxing or resizing it with learned potentials"}, "values": {"unscreened_plasma_energy_of_free_electrons_eV": 3.76, "least_unscreened_plasma_energy_over_polarisations_eV": 3.63, "polarisation_of_plasmon_and_onset": "none, as they are those of the mean ε", "lowest_plasmon_eV": null, "interband_onset_eV": null, "reflectance_percent": {"450 nm": 64, "550 nm": 66, "633 nm": 66, "650 nm": 66}, "permittivity_at_633_nm": {"ε1": -10, "ε2": 16}, "interband_ε2": {"0.5 eV": 92, "0.75 eV": 45, "1 eV": 32, "1.25 eV": 22, "1.5 eV": 21, "2 eV": 15, "3 eV": 5.8, "5 eV": 4.4}, "plasmonic_quality_−ε1/ε2_at_633_nm": 0.63, "colour_CIELAB": {"L*": 85, "a*": -1, "b*": 1, "C*": 1}, "sunlight_absorbed_by_an_opaque_piece_percent": 32, "daylight_through_a_10_nm_film_percent": 29, "width_of_hyperbolic_range_eV": 0.0, "absorption_of_a_small_sphere_in_water_um2_per_um3": {"400 to 700 nm": 24, "700 to 1350 nm": 5.4}, "mean_interband_ε2_from_800_to_2500_nm": 36}, "ground_state": {"method": "r²SCAN", "program": "dft", "energy_above_hull_meV_per_atom": 41, "magnetic_order": "none"}, "notes_on_the_results": {"notes": ["The free electrons' plasma energy is 3.76 eV (3.6 across c and 4.0 along c). The mean ε₁ first rises through zero at 7.65 eV, but with an ε₂ of 2.0 that is too damped to count as a plasmon. With such a loss a zero counts only if its width is under a fifth of its energy, and this one's width is 4.93 eV. The mean ε has no plasmon up to 22 eV. By axis, the lowest plasmons are: 7.69 eV across c and none under 8 eV (a zero at 7.42 eV is too damped) along c.", "Up to 8 eV, the mean ε₂ of the transitions between bands has a local peak of 5.3 at 4.5 eV. It is already over 1 at 0.3 eV, the lowest energy that is looked at, so no onset is given.", "At 633 nm, by axis, ε is −7.1 + 18i across c and −17 + 13i along c. Depending on the polarisation, it reflects 61% across c and 76% along c, a contrast of 15 points.", "Between 0.5 and 5 eV, a small sphere of it in water absorbs with its most prominent peak at 3.36 eV, where its cross-section for each volume is 87 μm² per μm³ and ε is −2.1 + 3.6i for the polarisation that absorbs most. The sphere's plasmon needs ε₁ near −3.5 and a small ε₂.", "From 7.43 eV to 7.69 eV, ε₁ is negative for one polarisation and positive for another. But to count as hyperbolic it has to be larger in size than ε₂ in both, and no such range is 0.05 eV wide. Within that stretch it comes nearest at 7.60 eV, where ε is −0.12 + 2.0i across c and 0.13 + 2.2i along c."]}, "run_times": {"this_property": ["r²SCAN single point with independent-particle optics (22 atoms, 5×5×5 k-mesh, 322 bands, k·p interpolation between the k-points): 1.7 min on 16 vCPUs (Intel Xeon)."]}}